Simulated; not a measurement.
{"formula": "Mg6In5Ge", "space_group": "P2/m", "property": "Bader charges", "method": {"name": "r²SCAN, with Bader's analysis of the density", "program": "our DFT code", "known_error": "In our tests on over 100 crystals, our DFT code's and VASP's mean charges of an element differed by 0.01 e in the median, and by about 0.3 e at most, in perchlorates, where our DFT code's match a calculation with all the electrons."}, "notes": ["Sites are numbered by element in the order of the structure's list, and are given only where an element's atoms differ by 0.05 e or more.", "A Bader charge is not an oxidation state: in a salt it's usually smaller, and in an alloy it also counts how the atoms share the space.", "Our own script averages the atoms' charges, and gives any maximum of the density on a bond between two like atoms of a non-metal or metalloid to those atoms.", "Electrons between the atoms, as in an electride, count as an atom's unless the density has a maximum there."], "structure": {"cell": {"a": 5.329, "b": 6.484, "c": 7.675, "beta": 93.27}, "sites": [["Mg", "2i", 0, 0.2576, 0], ["Mg", "4o", 0.3418, 0.2548, 0.675], ["In", "1d", 0.5, 0, 0], ["In", "2m", 0.1633, 0, 0.3344], ["In", "2n", 0.1635, 0.5, 0.3349], ["Ge", "1e", 0.5, 0.5, 0]], "relaxed_in": "r²SCAN", "starting_structure": "a calculated one from the Alexandria database"}, "values": {"mean_charges_e": {"Mg": 1.45, "In": -1.41, "Ge": -1.68}, "charges_of_unlike_sites_e": {"In1": -1.39, "In2": -1.36, "In3": -1.47}, "mean_basin_volumes_Å3": {"Mg": 7.8, "In": 36.6, "Ge": 34.9}}, "ground_state": {"method": "r²SCAN", "program": "our DFT code", "energy_above_hull_meV_per_atom": 72, "magnetic_order": "none"}, "run_times": {"this_property": ["Our DFT code, r²SCAN single point with Bader charges (12 atoms, 320 k-points): 16 s on 16 vCPUs (AMD EPYC)."]}}